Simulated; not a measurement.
{"material": "amorphous SiO₂/largely crystalline HfO₂ with an oxide layer of 50% Ga and 50% Ti", "family": "dipole layers between amorphous silica and largely crystalline hafnia", "design": {"dopant": "Ga", "codopant": "Ti", "share": 50}, "added_cations_1e14_per_cm2": {"Ga": 3.63, "Ti": 3.63}, "method": "Learned potentials made this structure. NEP89 quenched the two films, and PET-MAD relaxed them, and then, with every mass set to 25 u, melted the middle of the stack at 5000 K, held it at 3200 K for 4.5 ps, cooled it to 1400 K in 9 ps and then to 100 K, and relaxed it. r²SCAN at 500 eV (PAW, Γ point, dipole correction) then relaxed it for up to 12 steps, towards 0.12 eV/Å. Atoms tagged 0 stayed where the potentials put them, and those tagged 2 moved as one body. The undoped stacks' and crystalline oxides' values were calculated beforehand in the DFT code, with the same PAW files. A threshold shift is the vacuum step of a blank, which is the same stack with a layer of HfO₂, less this stack's.", "check_against_measurements": "This method missed its check: for six elements, differences between mean shifts were 0.32 V off, where 0.25 was allowed and predicting no change gives 0.44. That supports a large change's direction, and not its size. The other quantities are unchecked. No measured shift was compared for Ga. Measured with Ti alone, in other stacks: about +0.25 V for 1 nm of its oxide (Maeng et al., Applied Physics Letters 96, 082905, 2010).", "limits": "There is no silicon channel, gate metal or fixed charge, and the layer was put at the interface by hand. The potentials have no explicit long-range electrostatics. PET-MAD's energies favour large dipoles more than r²SCAN's do, so it probably exaggerates differences between layers. The slab's free faces can set its gap. The melt's height is fixed by an assumed volume for each oxide, which the added thickness mostly repeats.", "note": "This is one small glass. Its step scatters from glass to glass by 0.6 to 1.2 V, depending on the layer, so only the mean of many is a prediction. A state's shares are as the DFT code divides it among the atoms, and another division would give other shares.", "zero_of_the_shifts": "The blank only adds HfO₂ to HfO₂, which should shift nothing, yet its vacuum step lies 0.26 ± 0.05 V from that of the stack with no layer, for an unknown cause. So the zero of these shifts is unsure by about that much, and those from the blank were mostly more negative than the measured ones.", "threshold_shift_of_all_cells_V": {"mean": 0.102, "standard_error": 0.063, "cells": 127, "mean_from_the_stack_with_no_layer": 0.364}, "r2SCAN": {"vacuum_step_hafnia_less_silica_eV": -1.672, "slab_gap_eV": 3.419, "highest_filled_state_shares": {"O": 0.95, "Si": 0.0, "Hf": 0.05, "Ga": 0.0, "Ti": 0.0}, "lowest_empty_state_shares": {"O": 0.23, "Si": 0.0, "Hf": 0.03, "Ga": 0.0, "Ti": 0.74}, "threshold_shift_V": 0.012, "largest_force_left_eV_per_angstrom": 0.091, "dopants": {"Ga": {"effective_coordination_number": 4.35, "oxygen_bond_angstrom": 1.882, "share_of_its_oxygens_on_Si": 0.07, "share_of_its_oxygens_on_Hf": 0.67}, "Ti": {"effective_coordination_number": 4.29, "oxygen_bond_angstrom": 1.855, "share_of_its_oxygens_on_Si": 0.31, "share_of_its_oxygens_on_Hf": 0.44}}, "Si_O_Si_bridges": 43, "oxygens_on_one_Si": 10, "O_O_bonds": 0}, "structure_from_the_learned_potentials": {"cell_angstrom": [10.5, 10.5, 29.0], "elements": "O O O O O O Si O O O O Si O Si O O O O O O Si Si O O O Si O O Si Si O O Si O O O Si Si O O O Si O Si O Si O O O O O Si Si Si O O Si Si O Si O Si O Si O O O Si O O O Si O Hf Hf O O Hf O Hf Hf O O Hf O O Hf O O O O O Hf Hf Hf O O O O O O Hf O Hf O O O Hf O Hf O Hf Hf Hf O O Hf O O O O O O Hf O O O O O O O O Hf O O O Hf Hf O O Hf Hf O O O O O O Ga O O Ga Ti Ga O Ti Ga O Ti O O O Ti O O O", "tags": "0111001010010010101010111001010000101100101101000110011100100100110111011222112211222222211111112221222212221112211111212111122211211221212221111111111111111111111111", "positions_angstrom": [[5.513, 0.102, 5.668], [9.972, 0.664, 10.168], [10.339, 6.423, 12.217], [6.099, 6.894, 10.446], [1.048, 9.253, 6.432], [4.401, 6.578, 8.557], [4.312, 3.67, 9.765], [0.268, 1.223, 5.627], [9.187, 0.927, 15.227], [9.171, 1.807, 7.614], [7.974, 6.078, 5.499], [3.395, 1.656, 11.679], [6.774, 4.021, 6.478], [9.333, 6.546, 8.241], [6.047, 1.133, 12.72], [2.059, 8.61, 8.746], [9.497, 8.751, 11.008], [5.366, 3.629, 8.559], [9.223, 6.5, 9.859], [2.837, 3.448, 9.119], [5.07, 7.7, 9.483], [8.251, 4.642, 6.278], [4.373, 5.002, 10.698], [7.922, 7.151, 12.338], [3.492, 2.049, 13.237], [6.03, 10.327, 8.683], [4.247, 4.987, 6.515], [6.309, 0.115, 10.239], [10.263, 1.562, 8.766], [2.329, 8.485, 10.309], [8.074, 7.434, 7.686], [4.642, 2.486, 6.26], [9.298, 1.867, 5.993], [9.106, 3.44, 5.556], [10.199, 10.312, 12.974], [2.879, 0.58, 6.168], [5.555, 10.475, 11.693], [1.304, 5.944, 11.762], [4.71, 0.629, 8.142], [7.489, 8.835, 5.572], [2.623, 9.638, 16.283], [4.408, 0.924, 6.552], [1.843, 7.004, 10.701], [9.382, 10.036, 14.418], [7.22, 0.104, 7.629], [3.545, 6.715, 13.637], [5.75, 8.758, 8.445], [9.016, 5.047, 7.667], [2.831, 7.26, 6.611], [1.929, 1.966, 11.069], [1.472, 9.596, 11.119], [1.318, 0.357, 6.548], [1.547, 7.996, 7.338], [1.561, 3.255, 10.133], [7.118, 2.918, 14.527], [1.3, 4.491, 11.114], [7.268, 7.373, 6.253], [4.265, 6.544, 6.935], [5.804, 9.048, 12.358], [5.257, 3.793, 6.946], [1.049, 0.831, 8.085], [5.59, 5.734, 11.463], [5.643, 7.14, 6.292], [7.098, 10.354, 6.017], [4.519, 2.491, 10.83], [3.95, 8.407, 10.42], [0.276, 7.023, 7.621], [10.401, 10.049, 11.335], [6.667, 4.705, 12.053], [0.216, 3.016, 9.3], [8.124, 0.929, 5.355], [9.191, 7.198, 11.343], [9.226, 3.472, 16.404], [0.562, 1.954, 23.214], [0.563, 7.208, 23.212], [5.815, 3.107, 23.636], [0.371, 9.902, 18.105], [4.204, 1.094, 19.647], [9.316, 8.358, 23.637], [9.313, 9.794, 22.108], [0.53, 6.159, 19.477], [9.818, 8.951, 15.594], [2.307, 8.356, 23.638], [7.562, 7.21, 23.217], [7.562, 0.704, 21.628], [4.062, 0.704, 21.626], [2.312, 4.543, 22.115], [5.813, 8.358, 23.645], [9.313, 5.916, 23.586], [5.799, 7.367, 19.504], [4.19, 2.496, 18.097], [2.33, 10.056, 19.887], [3.269, 1.132, 16.607], [5.876, 8.864, 18.111], [7.687, 0.847, 19.421], [7.4, 7.34, 17.491], [7.566, 3.43, 21.821], [4.062, 5.956, 21.63], [0.566, 5.947, 21.633], [0.684, 7.42, 17.754], [0.564, 3.421, 21.823], [4.062, 7.206, 23.217], [5.81, 0.666, 23.582], [2.311, 9.791, 22.107], [4.875, 4.069, 14.335], [0.562, 8.671, 21.814], [2.315, 5.914, 23.587], [5.814, 4.547, 22.111], [2.851, 3.232, 16.107], [0.599, 0.894, 19.497], [3.944, 7.788, 17.704], [5.812, 9.795, 22.113], [9.316, 4.545, 22.114], [7.614, 6.246, 19.556], [2.302, 7.342, 19.719], [9.263, 7.381, 19.364], [2.3, 3.506, 18.38], [7.195, 2.063, 17.612], [2.31, 3.103, 23.644], [9.31, 4.891, 20.032], [4.063, 3.429, 21.826], [5.732, 4.473, 16.826], [5.711, 4.81, 19.782], [4.008, 6.208, 19.447], [3.483, 5.144, 17.795], [9.311, 0.664, 23.581], [4.063, 8.678, 21.828], [0.562, 0.697, 21.629], [5.876, 10.035, 19.888], [9.319, 10.266, 20.072], [7.561, 5.957, 21.633], [0.558, 4.571, 18.168], [6.776, 8.024, 13.669], [9.313, 3.106, 23.64], [5.811, 5.916, 23.585], [3.41, 8.294, 13.924], [7.563, 1.96, 23.21], [2.134, 8.791, 18.277], [7.562, 8.678, 21.826], [2.311, 0.661, 23.579], [4.061, 1.956, 23.211], [9.442, 8.624, 17.542], [9.439, 2.124, 19.15], [7.709, 9.839, 17.962], [5.997, 2.084, 19.852], [7.112, 6.087, 14.817], [7.835, 4.852, 18.081], [7.925, 9.48, 14.011], [7.099, 5.737, 16.601], [2.337, 2.152, 19.948], [3.94, 0.154, 11.502], [5.97, 3.383, 18.441], [5.189, 2.127, 13.977], [6.657, 4.573, 13.857], [5.577, 8.664, 15.786], [4.039, 4.562, 15.989], [9.381, 3.759, 18.273], [3.704, 6.312, 15.249], [8.127, 2.225, 15.934], [4.283, 10.427, 17.972], [2.311, 5.917, 13.036], [2.358, 4.84, 20.013], [3.842, 8.316, 15.748], [1.577, 1.638, 17.678], [4.881, 1.198, 15.439], [4.965, 6.486, 12.835]]}, "structure_after_r2SCAN": {"cell_angstrom": [10.5, 10.5, 29.0], "elements": "O O O O O O Si O O O O Si O Si O O O O O O Si Si O O O Si O O Si Si O O Si O O O Si Si O O O Si O Si O Si O O O O O Si Si Si O O Si Si O Si O Si O Si O O O Si O O O Si O Hf Hf O O Hf O Hf Hf O O Hf O O Hf O O O O O Hf Hf Hf O O O O O O Hf O Hf O O O Hf O Hf O Hf Hf Hf O O Hf O O O O O O Hf O O O O O O O O Hf O O O Hf Hf O O Hf Hf O O O O O O Ga O O Ga Ti Ga O Ti Ga O Ti O O O Ti O O O", "tags": "0111001010010010101010111001010000101100101101000110011100100100110111011222112211222222211111112221222212221112211111212111122211211221212221111111111111111111111111", "positions_angstrom": [[5.513, 0.102, 5.668], [9.998, 0.652, 10.138], [10.469, 6.43, 12.242], [6.209, 6.906, 10.329], [1.048, 9.253, 6.432], [4.401, 6.578, 8.557], [4.322, 3.697, 9.764], [0.268, 1.223, 5.627], [9.545, 1.068, 15.121], [9.171, 1.807, 7.614], [7.974, 6.078, 5.499], [3.531, 1.726, 11.803], [6.774, 4.021, 6.478], [9.333, 6.546, 8.241], [6.346, 1.243, 12.591], [2.059, 8.61, 8.746], [9.717, 8.75, 11.02], [5.366, 3.629, 8.559], [9.326, 6.498, 9.851], [2.837, 3.448, 9.119], [5.105, 7.694, 9.461], [8.251, 4.642, 6.278], [4.451, 5.037, 10.681], [8.044, 7.179, 12.216], [3.809, 2.123, 13.36], [6.03, 10.327, 8.683], [4.247, 4.987, 6.515], [6.378, 0.179, 10.194], [10.263, 1.562, 8.766], [2.415, 8.504, 10.287], [8.074, 7.434, 7.686], [4.642, 2.486, 6.26], [9.298, 1.867, 5.993], [9.106, 3.44, 5.556], [10.464, 10.475, 12.87], [2.879, 0.58, 6.168], [5.712, 10.562, 11.672], [1.44, 5.966, 11.783], [4.71, 0.629, 8.142], [7.489, 8.835, 5.572], [3.133, 9.926, 16.02], [4.408, 0.924, 6.552], [1.93, 7.035, 10.711], [9.727, 10.174, 14.314], [7.22, 0.104, 7.629], [3.77, 6.806, 13.509], [5.75, 8.758, 8.445], [9.016, 5.047, 7.667], [2.831, 7.26, 6.611], [2.041, 2.029, 11.226], [1.636, 9.683, 11.057], [1.318, 0.357, 6.548], [1.547, 7.996, 7.338], [1.61, 3.238, 10.196], [7.617, 3.125, 14.268], [1.388, 4.514, 11.137], [7.268, 7.373, 6.253], [4.265, 6.544, 6.935], [6.018, 9.144, 12.314], [5.257, 3.793, 6.946], [1.049, 0.831, 8.085], [5.734, 5.756, 11.358], [5.643, 7.14, 6.292], [7.098, 10.354, 6.017], [4.574, 2.556, 10.863], [4.031, 8.437, 10.422], [0.276, 7.023, 7.621], [10.566, 10.096, 11.271], [6.866, 4.735, 11.844], [0.26, 2.977, 9.374], [8.124, 0.929, 5.355], [9.358, 7.208, 11.315], [9.798, 3.682, 16.127], [1.161, 2.327, 22.97], [1.162, 7.582, 22.968], [6.414, 3.48, 23.392], [0.98, 10.237, 17.876], [4.751, 1.406, 19.396], [9.915, 8.731, 23.393], [9.912, 10.166, 21.865], [1.118, 6.482, 19.232], [10.3, 9.136, 15.444], [2.906, 8.729, 23.395], [8.161, 7.583, 22.974], [8.161, 1.077, 21.384], [4.661, 1.077, 21.382], [2.912, 4.916, 21.872], [6.412, 8.731, 23.401], [9.912, 6.289, 23.342], [6.355, 7.721, 19.308], [4.757, 2.786, 17.851], [2.912, 10.415, 19.685], [3.764, 1.415, 16.324], [6.404, 9.163, 17.885], [8.241, 1.173, 19.181], [7.863, 7.626, 17.27], [8.165, 3.804, 21.577], [4.662, 6.328, 21.387], [1.165, 6.32, 21.389], [1.283, 7.756, 17.569], [1.163, 3.794, 21.58], [4.661, 7.579, 22.973], [6.409, 1.039, 23.339], [2.91, 10.164, 21.863], [5.349, 4.255, 14.162], [1.162, 9.044, 21.57], [2.914, 6.287, 23.343], [6.413, 4.92, 21.868], [3.346, 3.519, 15.914], [1.168, 1.239, 19.262], [4.486, 8.06, 17.486], [6.411, 10.168, 21.869], [9.915, 4.918, 21.871], [8.184, 6.557, 19.305], [2.893, 7.695, 19.524], [9.822, 7.709, 19.126], [2.878, 3.823, 18.159], [7.76, 2.372, 17.422], [2.91, 3.476, 23.4], [9.905, 5.237, 19.79], [4.662, 3.802, 21.582], [6.325, 4.699, 16.608], [6.337, 5.154, 19.53], [4.581, 6.557, 19.219], [4.106, 5.421, 17.6], [9.91, 1.037, 23.337], [4.662, 9.051, 21.584], [1.161, 1.07, 21.385], [6.434, 10.381, 19.625], [9.898, 10.584, 19.803], [8.161, 6.33, 21.389], [1.144, 4.885, 17.912], [7.061, 8.179, 13.6], [9.912, 3.479, 23.397], [6.41, 6.289, 23.341], [3.61, 8.391, 13.756], [8.162, 2.333, 22.966], [2.735, 9.14, 18.095], [8.161, 9.051, 21.582], [2.91, 1.034, 23.336], [4.661, 2.329, 22.968], [10.017, 8.976, 17.42], [10.017, 2.458, 18.908], [8.238, 10.137, 17.742], [6.554, 2.412, 19.645], [7.528, 6.271, 14.613], [8.489, 5.187, 17.814], [8.287, 9.565, 13.936], [7.64, 6.007, 16.391], [2.911, 2.503, 19.726], [4.09, 0.229, 11.627], [6.512, 3.674, 18.228], [5.635, 2.333, 13.841], [7.125, 4.769, 13.626], [5.972, 8.83, 15.462], [4.589, 4.787, 15.818], [9.98, 4.058, 17.972], [4.07, 6.477, 15.11], [8.608, 2.493, 15.714], [4.728, 10.679, 17.753], [2.508, 5.969, 13.014], [2.931, 5.193, 19.769], [4.226, 8.515, 15.517], [2.154, 1.935, 17.47], [5.532, 1.498, 15.381], [5.174, 6.553, 12.716]]}, "run_times": ["melt and quench of 2 cells with the learned potential PET-MAD, 64 runs (166 atoms): 3,446 to 5,649 s each on 4 vCPUs (AMD EPYC).", "r²SCAN relaxation, 128 runs (166 atoms): 92 to 744 s each on 16 vCPUs (AMD EPYC, Intel Xeon).", "HSE06 single point, 4 runs (166 atoms): 446 to 1,304 s each on 16 vCPUs (AMD EPYC, Intel Xeon)."]}